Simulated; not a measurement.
{"formula": "ScMgAu2Si2", "space_group": "P-6m2", "property": "relaxed structure and formation energy", "method": {"name": "r²SCAN", "program": "our DFT code", "known_error": "On alloys and other crystals with few anions or none in our tests, it missed measured formation enthalpies by 0.05 eV per atom and volumes by 1.5% on average. Its competing phases and elements may have used one too. Put on one zero, their energies agreed within 0.13 meV per atom in nine of ten, but about one magnetic run in fifty ended in another state."}, "notes": ["A learned potential took the relaxation's first steps, and DFT finished it. No distortion of lower symmetry was looked for, except any that an order of spins or orbitals brings, so the crystal may be unstable against one.", "The values with spin–orbit coupling rest on a further run, with no atom moved. All the others leave it out. In our tests on six compounds, our DFT code and VASP differed by 0.01 eV per atom on average in the coupling's effect on the formation energy.", "The hull is built from a list of measured and predicted phases of these elements, in the same method. Most of those were relaxed by a learned potential and then loosely by DFT, which in a few left the potential's cell as it was.", "In our tests the cohesive energies of 22 transition metals missed by 0.4 eV per atom on average, and a compound carries its elements' errors in proportion.", "The states at the Fermi level are averaged over about 0.1 eV.", "Our list of phases has no other structure of this formula, so none was compared."], "values": {"formation_energy_eV_per_atom": -0.613, "energy_above_hull_meV_per_atom": 0, "cohesive_energy_eV_per_atom": 4.27, "band_gap_eV": 0.0, "states_at_fermi_level_per_eV_per_atom": 0.3, "unenhanced_sommerfeld_coefficient_mJ_per_K2_per_mol_of_atoms": 0.71, "density_g_per_cm3": 8.22, "volume_Å3_per_atom": 17.49, "magnetic_order": "none", "formation_energy_with_spin_orbit_eV_per_atom": -0.643, "band_gap_with_spin_orbit_eV": 0.0, "states_at_fermi_level_with_spin_orbit_per_eV_per_atom": 0.3, "dimensions_of_bonding": 3, "is_polar": false, "nearest_neighbours_Å": {"Au–Si": 2.49, "Sc–Si": 2.78, "Mg–Au": 2.84}, "neighbours": {"Sc": "6 Si at 2.78 Å, 6 Au at 3.11 Å and 2 Mg at 3.45 Å", "Mg": "6 Au at 2.84 Å, 6 Si at 3.19 Å and 2 Sc at 3.45 Å", "Au": "3 Si at 2.49 Å, 3 Mg at 2.84 Å, 1 Au at 2.99 Å and 3 Sc at 3.11 Å", "Si": "3 Au at 2.49 Å, 1 Si at 2.73 Å, 3 Sc at 2.78 Å and 3 Mg at 3.19 Å"}, "lowest_mixture_of_other_formulas": [{"formula": "ScAuSi", "space_group": "P-6m2", "share_of_atoms": 0.5, "formation_energy_eV_per_atom": -0.805, "structure_is_from": "the Materials Project"}, {"formula": "MgAu", "space_group": "Pm-3m", "share_of_atoms": 0.333, "formation_energy_eV_per_atom": -0.61, "structure_is_from": "the Materials Project"}, {"formula": "Si", "share_of_atoms": 0.167}], "energy_above_that_mixture_meV_per_atom": -7}, "structure": {"cell": {"a": 4.189, "c": 6.906}, "sites": [["Sc", "1a", 0, 0, 0], ["Mg", "1b", 0, 0, 0.5], ["Au", "2h", "1/3", "2/3", 0.2832], ["Si", "2i", "2/3", "1/3", 0.1978]], "relaxed_in": "r²SCAN", "before_relaxation": {"source": "a calculated one, made by putting other elements into a structure from the Materials Project or the Crystallography Open Database and relaxing it with the learned potential PET-OMat", "space_group": "P-6m2", "cell": {"a": 4.228, "c": 6.908}, "sites": [["Sc", "1a", 0, 0, 0], ["Mg", "1b", 0, 0, 0.5], ["Au", "2h", "1/3", "2/3", 0.2815], ["Si", "2i", "2/3", "1/3", 0.1938]]}}, "notes_on_the_results": {"notes": ["The formation energy is relative to hcp Sc (ferromagnetic in r²SCAN, unlike the real metal; the moments lower it by about 40 meV per atom), hcp Mg, fcc Au and diamond Si.", "The relaxed crystal is itself among the listed phases, one from our own calculations.", "No lower state came from starting with parallel spins."]}, "run_times": {"relaxation_and_ground_state": ["Our DFT code, r²SCAN single point, 5 runs (6 atoms): from 6 s (144 k-points, spin-polarised) to 17 s (1,008 k-points) on 4 vCPUs, summing to 60 s.", "Our DFT code, r²SCAN relaxation (6 atoms, 486 k-points, 5 steps): 3 s on one H100 GPU.", "Our DFT code, r²SCAN relaxation (6 atoms, 1,008 k-points, 4 steps): 22 s on 4 vCPUs (AMD EPYC).", "Our DFT code, r²SCAN single point with band energies (6 atoms, 600 k-points, bands at 188 k-points): 25 s on 4 vCPUs (Intel Xeon Platinum 8488C).", "Our DFT code, r²SCAN single point with density of states (6 atoms, 245 k-points, 1,960-point k-mesh for the density of states): 24 s on 4 vCPUs (AMD EPYC 7R32).", "Our DFT code, r²SCAN+SOC single point with density of states (6 atoms, 245 k-points, 1,960-point k-mesh for the density of states): 75 s on 4 vCPUs (Intel Xeon Platinum 8259CL).", "Together these used 14 vCPU-minutes and 3 s of an H100."]}}